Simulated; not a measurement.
{"formula": "Sr6Co3ScO12", "space_group": "P1", "property": "band gap and magnetic moments under pressure", "method": {"name": "r²SCAN+U (U = 2.3 eV on Co), from cells of slightly less and more volume with the shape and atoms relaxed, at 0 K", "program": "dft", "known_error": "In our tests of r²SCAN on nine mostly stiff crystals without moments, the gap's dE/d ln V was on average 1.0 eV from the measured one and its dE/dP 7 meV per GPa, though a soft crystal's error per GPa can be many times that, and those tests say nothing of a magnet's slopes."}, "notes": ["The remaining notes are on the crystal's structure and ground state.", "In our tests on oxides, the gap in r²SCAN with a U missed measured ones by 0.5 eV on average, and was about as often too wide as too narrow.", "r²SCAN+U can choose the wrong magnetic order, or give one to a crystal that really has none.", "With a U, an order of the d orbitals can distort a crystal far more than it really does."], "caution": "Some of these results are doubtful; see the notes after them.", "values": {"gap_slope_with_pressure_meV_per_GPa": -2.9, "gap_slope_with_log_volume_eV": 0.38, "least_direct_gap_slope_with_log_volume_eV": 0.43, "log_moment_slope_with_log_volume": 0.44, "hydrostatic_bulk_modulus_GPa": 131}, "structure": {"cell": {"a": 6.563, "b": 6.576, "c": 6.587, "alpha": 93.36, "beta": 93.43, "gamma": 93.48}, "sites": [["Sr", "1a", 0, 0, 0], ["Sr", "1a", 0.1294, 0.8692, 0.5035], ["Sr", "1a", 0.3663, 0.3647, 0.266], ["Sr", "1a", 0.4982, 0.2353, 0.7648], ["Sr", "1a", 0.6316, 0.7346, 0.6346], ["Sr", "1a", 0.8701, 0.4957, 0.1319], ["Co", "1a", 0.2476, 0.6141, 0.8838], ["Co", "1a", 0.752, 0.1164, 0.3846], ["Co", "1a", 0.9969, 0.3717, 0.6306], ["Sc", "1a", 0.4996, 0.8657, 0.134], ["O", "1a", 0.0316, 0.2066, 0.3488], ["O", "1a", 0.1568, 0.3349, 0.9172], ["O", "1a", 0.2143, 0.7084, 0.1668], ["O", "1a", 0.2752, 0.5183, 0.6035], ["O", "1a", 0.3427, 0.8975, 0.8473], ["O", "1a", 0.4678, 0.0234, 0.4205], ["O", "1a", 0.5319, 0.5798, 0.9759], ["O", "1a", 0.6564, 0.1519, 0.1018], ["O", "1a", 0.7224, 0.3972, 0.4798], ["O", "1a", 0.7849, 0.8328, 0.2919], ["O", "1a", 0.8452, 0.0866, 0.6641], ["O", "1a", 0.9672, 0.6483, 0.7919]], "relaxed_in": "r²SCAN+U (U = 2.3 eV on Co)", "starting_structure": "a guess, made by putting other elements into another crystal's structure, and relaxing or resizing it with learned potentials"}, "ground_state": {"method": "r²SCAN+U", "program": "dft", "energy_above_hull_meV_per_atom": 1, "band_gap_eV": 1.68, "magnetic_order": "antiferromagnetic", "kind_of_order_is_decided_in_this_method": false}, "notes_on_the_results": {"notes": ["With 2% less and more volume (steps of 0.02 in ln V), and the shape and atoms relaxed, in the same magnetic order, the pressure changes by +2.73 and −2.49 GPa, which is a bulk modulus of 131 GPa. Each 1% of volume changes a by 0.36%, b by 0.28% and c by 0.37%, and the angles too.", "The r²SCAN+U gap changes by −7 meV when squeezed and by +9 meV when stretched, so dE/d ln V is 0.38 eV and dE/dP is −2.9 meV per GPa.", "The least direct gap changes by −7 meV when squeezed and by +11 meV when stretched, so its dE/d ln V is 0.43 eV and its dE/dP is −3.3 meV per GPa.", "The integral of the spin density's size, which is 0.19 μB per atom, changes by −0.63% when squeezed and by +1.12% when stretched, so d ln m/d ln V is 0.44.", "A slope of under 1 eV in the volume is within the method's error, so even its sign is unsure.", "The remaining notes are on the crystal's structure and ground state.", "The crystal's structure is within 0.1 Å of space group R32.", "The crystal's relaxation began in space group R32 with 22 atoms in the primitive cell, and didn't keep that symmetry."]}, "run_times": {"this_property": ["r²SCAN+U relaxation in a fixed cell, 11 runs (44 atoms, 64 k-points, spin-polarised): from 5.2 min (2 steps) to 34 min (15 steps) on 16 vCPUs (AMD EPYC), summing to 3.1 h.", "r²SCAN+U single point with band energies, 3 runs (44 atoms, 64 k-points, bands at 60 k-points, spin-polarised): 4.3 to 5.2 min each on 16 vCPUs (AMD EPYC), summing to 14 min.", "Together these used 53 vCPU-hours."]}}